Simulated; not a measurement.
{"formula": "Y5Pd2Pt", "space_group": "I4/mcm", "property": "orbital make-up of the electronic states", "method": {"name": "r²SCAN, with Löwdin's projections of the states", "program": "our DFT code", "known_error": "In our tests on 61 crystals, our DFT code and VASP agreed within 0.05 eV on a centre and 1 point on a share nine times in ten, but another choice of orbitals often changes a share by 10 to 60% of itself, and typically moves a centre by 0.1 eV, or by 0.3 for an early metal's d and 0.7 for a metal's p."}, "notes": ["Our DFT code projects the states on free atoms' orbitals, made orthogonal by Löwdin's method, and our own script averages over energy, so counts and shares are approximate.", "A shell's centre is the mean energy of the middle 80% of its filled states, over all its element's atoms, and its marks are the means around their 10% and 90% points. Its count includes its share of the bonds, so a formally empty shell has one too.", "Energies are from the Fermi level, and states are counted down to −12 eV, or −17 for Y 4d. A shell may have gaps between its marks, so its centre is a mean and needn't be a level. Weight in a distant band can pull a mark far out, and the centre too.", "Densities of states are of both spins, and are converged to about 5%, except beside narrow peaks and in dips. Those at the Fermi level are averaged over about 0.1 eV, so beside a steep edge they take in its tail.", "The rest of the states lies in shells that aren't named, such as most elements' outer s, or in no orbital, as between the atoms. Most metals' empty p shells aren't projected on, so their neighbours' counts and shares take in part of that weight.", "The d shell of Y is wide enough to take in part of the neighbours' states, so its weight in the filled states and at the Fermi level can be too high.", "These states are calculated without spin–orbit coupling, which would split Pt 5d."], "caution": "The crystal's structure or ground state is in some doubt; see the notes after the results.", "structure": {"cell": {"a": 7.259, "c": 14.872}, "sites": [["Y", "4c", 0, 0, 0], ["Y", "16l", 0.1709, 0.6709, 0.1493], ["Pd", "8h", 0.3682, 0.8682, 0], ["Pt", "4a", 0, 0, 0.25]], "relaxed_in": "r²SCAN", "starting_structure": "a calculated one from the Alexandria database"}, "values": {"filled_shells": {"Y 4d": {"electrons_per_atom": 2.0, "centre_eV": -1.96, "lower_mark_eV": -4.1, "upper_mark_eV": -0.2}, "Pd 4d": {"electrons_per_atom": 9.3, "centre_eV": -3.67, "lower_mark_eV": -4.4, "upper_mark_eV": -2.8}, "Pt 5d": {"electrons_per_atom": 9.0, "centre_eV": -3.47, "lower_mark_eV": -3.9, "upper_mark_eV": -3.0}}, "states_at_the_fermi_level_per_eV_per_atom": 1.01, "mean_states_per_eV_per_atom_in_ranges_from_the_fermi_level": {"−1.5 to 0 eV": 0.59, "−0.3 to 0 eV": 0.78, "0 to 0.3 eV": 1.22, "0 to 1.5 eV": 1.15}, "shares_at_the_fermi_level_percent": {"Y 4d": 76, "Pd 4d": 4, "Pt 5d": 2, "the rest": 18}, "states_at_the_fermi_level_per_eV_per_atom_of_its_element": {"Y 4d": 1.22, "Pd 4d": 0.15, "Pt 5d": 0.2}}, "ground_state": {"method": "r²SCAN", "program": "our DFT code", "energy_above_hull_meV_per_atom": 53, "magnetic_order": "ferromagnetic", "kind_of_order_is_decided_in_this_method": false}, "notes_on_the_results": {"notes": ["Within 1.5 eV of the Fermi level the density of states, per eV and atom and averaged over about 0.1 eV, is highest (1.42) at +1.35 eV. Within 1.5 eV of the Fermi level it is lowest (0.28) at the lower end of that range.", "The remaining notes are on the crystal's structure and ground state.", "The magnetic order is undecided, since the lowest states are too close to rank with confidence. DFT often gives a metal weak moments that the real one lacks, so this one's may not be real."]}, "run_times": {"this_property": ["Our DFT code, r²SCAN single point with density of states (16 atoms, 6×6×6 k-mesh, 10×10×10 k-mesh for the density of states, spin-polarised): 3.0 min on 16 vCPUs (Intel Xeon)."]}}